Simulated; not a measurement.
{"reaction": "[Cu(C₆H₅N₃)(H₂O)₅]²⁺ + e⁻ ⇌ [Cu(C₆H₅N₃)(H₂O)₂]⁺ + 3 H₂O", "what": "Reduction of Cu(II) with 1 × benzotriazole, at a net charge of +2, to Cu(I), with no proton", "ligand": {"name": "benzotriazole", "as_a_neutral_molecule": "C₆H₅N₃", "SMILES_without_its_movable_protons,_and_with_its_donors_numbered": "c12ccccc1[n-:1][n:2][n:3]2"}, "about": "An equilibrium in water at 25 °C and infinite dilution, of the sort that decides what wet etches, cleans and polishes dissolve and keep in solution. A complex here has one central atom, and is given in its lowest form found, with whatever number of bound waters that has. Ions and ligands are crossed to fill series, so many of these species would really precipitate, polymerise or react further, or form too slowly to be seen, and none of that is considered.", "series": ["Reduction of M(II) with 1 × benzotriazole, at a net charge of +2, to M(I), with no proton", "Reduction of Cu(II) with 1 × L, at a net charge of +2, to Cu(I), with no proton", "Reduction of Cu(II) with n × benzotriazole, at a net charge of +2, to Cu(I), with no proton", "Reduction of Cu(II) with 1 × benzotriazole, at a net charge of q, to Cu(I), with no proton"], "method": {"solvent": "There are two models of the water, both inside a continuum. The fuller one gives each solute 12 explicit outer waters, beyond any that are bound to its centre. The other has no outer waters. The continuum has no hydrogen bonds, and hydrates small or highly charged ions too weakly, so without outer waters a reaction that neutralises charge is often too favourable by many powers of ten.", "structures": "The learned potential OrbMol-v2, with a cheap continuum and corrections from DFT, searched the number of bound waters, the donors, the protons' places, the shape and the conformation. The lowest forms were then relaxed in B3LYP-D4 by PySCF, in C-PCM water with SMD's radii, with def2-SVP on H to F, def2-TZVP on heavier atoms (less the main groups' f functions), and diffuse functions on N, chalcogens and halogens. They were ranked by their free energy in ωB97M-V, the main method, less 8 kJ/mol for each bound water, which is our estimate of its gain from outer waters. The lowest was given outer waters, as were any close second and any likely form with one or two more bound waters, which may last only among outer ones. The lowest of those was then taken, by that method and the potential's vibrations, or by DFT's own where those were in doubt. It's used in every method. The model with no outer waters uses the form from which that cluster was begun, which needn't be its own lowest. Except under its clusters, a species is described below as it is with no outer waters.", "outer_waters": "The learned potential searched about 250 arrangements of the outer waters on that form, and B3LYP-D4 relaxed the whole of the likeliest cluster in which the solute keeps its protons and ligands. Its vibrations are from one-sided differences of DFT's forces, less the potential's estimate of their anharmonic error. A solute X has the chemical potential of X(H₂O)₁₂, less that of (H₂O)₁₂ at a twelfth of the liquid's concentration. One minimum so stands for the liquid's many arrangements. Bound waters may come off as it relaxes, which leaves more than 12 outer ones, and those further ones are subtracted at water's own chemical potential. The solute's conformation isn't searched again among the waters, so it may keep an inner hydrogen bond that they would really open. A free ligand, or an ion with only water's ligands, usually has the mean of two or three independent searches. Any CCSD(T) value with outer waters is ωB97M-V's, plus what CCSD(T) changes in the reaction without them, in which each proton is for this counted as H₃O⁺ less H₂O. There is none if a species has another form among the waters.", "free_energies": "All methods share the terms for nuclear motion: a rigid rotor with B3LYP-D4's unscaled harmonic vibrations, from differences of its forces, with Grimme's free-rotor entropy for modes under about 100 cm⁻¹. Small imaginary wavenumbers, which waters' nearly free turns often give, count as real. The terms include the spin's multiplicity and the symmetry number, which for a complex and its clusters is that of its donors on the nearest ideal polyhedron, halved if it's chiral and its ligand isn't. A linear complex has the whole molecule's, if that is larger. Other forms, conformers and orbital degeneracy aren't counted. Solutes are at 1 mol/L, and water is the pure liquid.", "energies": "Final energies are single points by PySCF, in the def2-TZVPD basis with density fitting, in SMD's continuum of water at 25 °C, with SMD18's radii for Br and I and at least 2 Å for each metal. Elements past Kr have def2's scalar-relativistic core potentials, and there is no other relativity, no spin–orbit coupling and no counterpoise correction. The second continuum is C-PCM, with 1.2 times the van der Waals radii (1.32 Å for H, and at least 2.4 Å for metals) and no surface tensions. The values in a vacuum are on the same structures. There most ions with two or more negative charges don't bind their last electrons, which only the basis holds in. Open shells are unrestricted. Several fillings of the centre's open shell were tried where its levels lie close.", "water": "With outer waters, a water molecule's chemical potential is the step from (H₂O)₁₂ to (H₂O)₁₃, by the means of about 16 searches of each. Without them, it's that of one molecule in the continuum, at 55.34 mol/L.", "protons": "With outer waters, the proton's chemical potential is calculated, as the step from (H₂O)₁₂ to H⁺(H₂O)₁₂. Without them it isn't calculated: its hydration free energy is −1112.5 kJ/mol, which Tissandier and colleagues derived from measurements (as given by Kelly, Cramer and Truhlar, J. Phys. Chem. B 111, 408).", "electrons": "The electron is at the standard hydrogen electrode, with H₂ gas at 1 bar calculated in the same method.", "properties": "Charges, spins and Wiberg's bond orders are of ωB97M-V's orbitals in SMD, in intrinsic atomic orbitals that are built on the free atoms' Hartree–Fock orbitals. The frontier levels are that calculation's too, where the lowest empty one is often a diffuse state, and the dipole is about the centre of mass.", "tests": "Of 464 species that were searched again with twice the starts, 13 came out over 14 kJ/mol lower with outer waters, which is 2.5 powers of ten in a constant, and 13 as much higher. The largest fall was 25 kJ/mol. Of 925 searches of outer waters on ions that had several, 1 ended over 25 kJ/mol above their middle one, or the lower of two. Such a stray is left out, but wouldn't be noticed in a complex with a ligand, which nearly always has only one. In 189 reactions with no outer waters, ωB97M-V/def2-QZVPPD was 2.9 kJ/mol from the main method on average (4.2% of their free energies' mean size). In 189 reactions with no outer waters, ωB97M-V by Psi4 was 0.9 kJ/mol from the main method on average (1.3% of their free energies' mean size).", "runs": "The runs below include those on rival forms, whose warnings needn't apply to the forms that are used."}, "doubts": ["Some of these results are doubtful; see the notes after them."], "results": [{"model": "with 12 outer waters", "equation": "[Cu(C₆H₅N₃)(H₂O)₅]²⁺ + e⁻ ⇌ [Cu(C₆H₅N₃)(H₂O)₂]⁺ + 3 H₂O", "known_error": "Against 76 potentials that were measured, or follow from measured constants, ωB97M-V's values with 12 outer waters were 0.20 V off on average (34% of their mean size), with a mean error of +0.12. The other methods' average misses were: PBE0-D3(BJ) 0.19, r²SCAN-D4 0.31, CCSD(T) 0.08 (on 12). Between like-charged cases that differ only in the ion or the ligand, the 104 changes were off by 35% of their measured mean size, and 96% of the 83 of 0.2 V or more had the right sign. Within one oxidation state, the 46 changes were off by 14% of their measured mean size, and 100% of the 35 of 0.2 V or more had the right sign. The check of ωB97M-V, whose marks were 0.3 V, 50% and 85%, was passed. For the 13 with this case's charges, the mean error was +0.08, with a standard deviation of 0.17. For the 12 with this ion, the mean error was −0.09, with a standard deviation of 0.09. Too few have this ligand to give an error for those.", "scatter": "Independent searches of one solute's outer waters scatter by about 6 kJ/mol, which here is a standard deviation of about 0.08 in the value.", "standard potential against the hydrogen electrode, in V": {"ωB97M-V": 0.3, "PBE0-D3(BJ)": 0.57, "r²SCAN-D4": 0.33}, "agreement": "The 3 methods agree in sign, and span 0.27, or 90% of ωB97M-V's value. They share the structures and the model of the water, whose errors aren't in that spread."}, {"model": "with no outer waters", "equation": "[Cu(C₆H₅N₃)(H₂O)₅]²⁺ + e⁻ ⇌ [Cu(C₆H₅N₃)(H₂O)₂]⁺ + 3 H₂O", "known_error": "Against 76 potentials that were measured, or follow from measured constants, ωB97M-V's values with no outer waters were 0.47 V off on average (83% of their mean size), with a mean error of +0.43. The other methods' average misses were: PBE0-D3(BJ) 0.36, r²SCAN-D4 0.27, LC-ωPBE-D3(BJ) 0.44, CCSD(T) 0.29 (on 12). Between like-charged cases that differ only in the ion or the ligand, the 104 changes were off by 29% of their measured mean size, and 99% of the 83 of 0.2 V or more had the right sign. Within one oxidation state, the 46 changes were off by 18% of their measured mean size, and 100% of the 35 of 0.2 V or more had the right sign. The check of ωB97M-V, whose marks were 0.3 V, 50% and 85%, was missed. For the 13 with this case's charges, the mean error was +0.54, with a standard deviation of 0.17. For the 12 with this ion, the mean error was +0.38, with a standard deviation of 0.18. Too few have this ligand to give an error for those.", "standard potential against the hydrogen electrode, in V": {"ωB97M-V": 0.88, "PBE0-D3(BJ)": 0.73, "r²SCAN-D4": 0.55, "LC-ωPBE-D3(BJ)": 0.98}, "agreement": "The 4 methods agree in sign, and span 0.43, or 49% of ωB97M-V's value. They share the structures and the model of the water, whose errors aren't in that spread.", "in_another_continuum": {"ωB97M-V in C-PCM": 1.03}}], "free_energy's_parts_kJ_per_mol, with H₂ as the reductant": {"ωB97M-V energy in a vacuum": 677.5, "ωB97M-V SMD solvation": 464.9, "the protons' cited hydration": -1112.5, "B3LYP-D4 nuclear motion, with spin and symmetry": -114.9, "total with no outer waters": -84.9, "ωB97M-V change to the model with outer waters": 56.2, "total with 12 outer waters": -28.8}, "species": [{"species": "[Cu(C₆H₅N₃)(H₂O)₅]²⁺", "spin": "doublet", "spins_tried": ["doublet"], "ωB97M-V_⟨S²⟩": 0.751, "coordination_number": 6, "shape": "octahedral", "opposite_each_other": ["H₂O and H₂O", "H₂O and H₂O", "H₂O and ring N (like atom 1) of C₆H₅N₃"], "bonds_to_the_centre": [{"donor": "ring N (like atom 1) of C₆H₅N₃", "B3LYP-D4_lengths_Å": [1.978], "ωB97M-V_bond_orders": [0.26]}, {"donor": "H₂O", "B3LYP-D4_lengths_Å": [2.015, 2.081, 2.087, 2.302, 2.329], "ωB97M-V_bond_orders": [0.18, 0.15, 0.15, 0.07, 0.07]}], "ωB97M-V_charges_e": {"Cu": 1.45, "C₆H₅N₃": 0.18, "H₂O, on average": 0.07}, "ωB97M-V_spin_on_the_centre": 0.79, "the_ligands'_movable_protons_are_on": {"ring N (like atom 1)": 1}, "most_positive_proton": {"on": "O", "ωB97M-V_charge_e": 0.442, "B3LYP-D4_bond_length_Å": 0.973}, "ωB97M-V_levels_eV": {"highest filled": -9.404, "lowest empty": -1.06}, "ωB97M-V_dipole_D": 9.96, "ωB97M-V_SMD_solvation_energy_kJ_per_mol": -802.2, "B3LYP-D4_zero_point_energy_kJ_per_mol": 607.0, "symmetry_number": 4, "searched": {"relaxations by the learned potential": 660, "constitutions ranked by DFT": 52, "forms that DFT began to relax": 9}, "other_forms": [{"form": "[Cu(C₆H₅N₃)(H₂O)₄]²⁺", "spin": "doublet", "shape": "square pyramidal", "donors": {"ring N (like atom 1) of C₆H₅N₃": 1, "H₂O": 4}, "the_ligands'_movable_protons_are_on": {"ring N (like atom 1)": 1}, "free_energy_above_it_with_no_outer_waters_kJ_per_mol": {"ωB97M-V": 5.8, "PBE0-D3(BJ)": 2.4, "r²SCAN-D4": 6.0, "LC-ωPBE-D3(BJ)": 0.0}}], "B3LYP-D4_harmonic_wavenumbers_cm⁻¹": "107i 7i 26 51 54 70 91 94 105 116 130 132 140 154 161 164 177 202 211 218 226 283 304 330 346 380 385 430 443 450 478 490 498 520 554 581 627 644 650 653 676 705 777 796 801 890 917 995 1020 1036 1059 1136 1150 1192 1269 1310 1327 1364 1427 1433 1486 1543 1573 1578 1580 1583 1592 1646 1679 3197 3207 3224 3236 3567 3723 3730 3741 3763 3768 3803 3803 3816 3839 3845", "B3LYP-D4_atoms_Å": "Cu 0.000 0.000 0.000; C -4.090 -0.371 0.822; C -5.186 -0.723 1.626; C -4.877 -1.234 2.877; C -3.533 -1.392 3.317; C -2.453 -1.044 2.522; C -2.754 -0.522 1.250; N -1.965 -0.083 0.212; N -2.709 0.306 -0.782; N -3.972 0.143 -0.439; H -6.212 -0.599 1.280; H -5.687 -1.526 3.548; H -3.353 -1.801 4.313; H -1.425 -1.162 2.861; O 1.999 0.103 -0.230; O -0.193 -0.680 -1.963; O 0.308 0.642 1.955; O -0.086 2.223 -0.692; O 0.366 -2.180 0.642; H -4.710 0.397 -1.098; H 2.402 -0.777 -0.328; H 2.280 0.610 -1.011; H -1.019 -0.367 -2.372; H 0.519 -0.367 -2.545; H 1.128 1.159 2.023; H -0.390 1.215 2.314; H 0.778 2.583 -0.945; H -0.644 2.351 -1.476; H 0.090 -2.371 1.552; H -0.139 -2.804 0.097", "its_clusters_with_outer_waters": [{"hydrogen_bonds_given_to_the_outer_waters": 11, "hydrogen_bonds_taken_from_them": 4, "ωB97M-V_charge_on_them_e": 0.5, "B3LYP-D4_bonds_to_the_centre_Å": {"ring N (like atom 1) of C₆H₅N₃": [2.011], "H₂O": [2.012, 2.046, 2.061, 2.383, 2.43]}, "ωB97M-V_chemical_potential_less_that_with_no_outer_waters_kJ_per_mol": -17.9}], "the_first_cluster's_B3LYP-D4_atoms_Å": "Cu 0.000 0.000 0.000; C -4.051 -0.545 1.011; C -5.069 -1.065 1.830; C -4.648 -1.816 2.915; C -3.270 -2.047 3.183; C -2.267 -1.529 2.380; C -2.682 -0.762 1.274; N -1.989 -0.127 0.272; N -2.831 0.436 -0.548; N -4.060 0.203 -0.129; H -6.123 -0.888 1.614; H -5.393 -2.249 3.586; H -3.000 -2.652 4.052; H -1.213 -1.706 2.584; O 2.022 0.203 -0.233; O -0.233 -0.607 -1.955; O 0.224 0.428 1.953; O -0.244 2.304 -0.734; O 0.510 -2.312 0.274; H -4.873 0.583 -0.670; H 2.362 -0.413 -0.923; H 2.294 1.133 -0.453; H -0.595 0.090 -2.550; H 0.594 -0.947 -2.344; H 1.142 0.209 2.250; H 0.064 1.377 2.222; H 0.676 2.650 -0.780; H -0.571 2.248 -1.653; H 0.840 -2.529 1.178; H -0.310 -2.840 0.138; O 2.434 2.837 -0.497; H 2.496 3.226 0.414; H 3.057 3.323 -1.056; O -6.220 1.186 -1.525; H -6.278 0.864 -2.439; H -6.224 2.154 -1.605; O -1.846 -3.667 -0.229; H -2.436 -3.607 0.540; H -1.756 -4.619 -0.393; O 2.820 -0.287 2.401; H 2.848 -0.146 1.432; H 3.296 0.481 2.808; O -2.008 3.599 0.870; H -1.398 3.193 0.203; H -2.079 4.532 0.620; O 3.939 1.940 3.495; H 3.433 2.632 3.004; H 4.868 2.093 3.264; O 1.546 -2.689 2.798; H 2.177 -3.421 2.877; H 2.098 -1.874 2.786; O 2.222 -1.976 -1.826; H 2.923 -2.607 -2.045; H 1.708 -2.364 -1.077; O 2.361 3.692 2.077; H 2.494 4.638 2.243; H 1.423 3.497 2.347; O -0.143 2.944 2.729; H -0.876 3.292 2.162; H -0.442 3.005 3.667; O -1.665 1.461 -2.963; H -2.138 1.651 -3.786; H -2.339 1.205 -2.296; O -0.923 3.078 5.363; H -0.168 2.950 5.960; H -1.535 2.360 5.591"}, {"species": "[Cu(C₆H₅N₃)(H₂O)₂]⁺", "spin": "singlet", "coordination_number": 3, "shape": "distorted T-shaped", "opposite_each_other": ["H₂O and ring N (like atom 1) of C₆H₅N₃"], "bonds_to_the_centre": [{"donor": "ring N (like atom 1) of C₆H₅N₃", "B3LYP-D4_lengths_Å": [1.912], "ωB97M-V_bond_orders": [0.27]}, {"donor": "H₂O", "B3LYP-D4_lengths_Å": [1.984, 2.258], "ωB97M-V_bond_orders": [0.16, 0.07]}], "ωB97M-V_charges_e": {"Cu": 0.74, "C₆H₅N₃": 0.13, "H₂O, on average": 0.07}, "the_ligands'_movable_protons_are_on": {"ring N (like atom 1)": 1}, "most_positive_proton": {"on": "O", "ωB97M-V_charge_e": 0.441, "B3LYP-D4_bond_length_Å": 0.971}, "ωB97M-V_levels_eV": {"highest filled": -8.99, "lowest empty": 0.263}, "ωB97M-V_dipole_D": 3.68, "ωB97M-V_SMD_solvation_energy_kJ_per_mol": -244.9, "B3LYP-D4_zero_point_energy_kJ_per_mol": 409.4, "symmetry_number": 1, "searched": {"relaxations by the learned potential": 660, "constitutions ranked by DFT": 48, "forms that DFT began to relax": 10}, "other_forms": [{"form": "[Cu(C₆H₅N₃)(H₂O)₃]⁺", "spin": "singlet", "shape": "tetrahedral", "donors": {"ring N (like atom 1) of C₆H₅N₃": 1, "H₂O": 3}, "the_ligands'_movable_protons_are_on": {"ring N (like atom 1)": 1}, "free_energy_above_it_with_no_outer_waters_kJ_per_mol": {"ωB97M-V": 8.5, "PBE0-D3(BJ)": 9.3, "r²SCAN-D4": 3.8, "LC-ωPBE-D3(BJ)": 11.4}}, {"form": "[Cu(C₆H₅N₃)(H₂O)]⁺", "spin": "singlet", "shape": "linear", "donors": {"ring N (like atom 1) of C₆H₅N₃": 1, "H₂O": 1}, "the_ligands'_movable_protons_are_on": {"ring N (like atom 1)": 1}, "free_energy_above_it_with_no_outer_waters_kJ_per_mol": {"ωB97M-V": 2.3, "PBE0-D3(BJ)": 0.8, "r²SCAN-D4": 7.0, "LC-ωPBE-D3(BJ)": 0.0}}], "B3LYP-D4_harmonic_wavenumbers_cm⁻¹": "10 17 54 73 82 93 122 127 196 224 233 290 304 383 392 408 444 444 549 578 587 636 652 695 772 794 799 886 916 989 1013 1030 1057 1128 1144 1171 1260 1302 1322 1346 1422 1432 1482 1540 1575 1583 1648 1679 3193 3203 3213 3222 3572 3748 3760 3820 3838", "B3LYP-D4_atoms_Å": "Cu 0.000 0.000 0.000; C -0.812 3.720 -1.574; C -1.238 4.557 -2.618; C -1.601 3.919 -3.794; C -1.547 2.505 -3.937; C -1.127 1.682 -2.904; C -0.756 2.318 -1.706; N -0.300 1.820 -0.505; N -0.083 2.806 0.323; N -0.382 3.939 -0.296; H -1.277 5.641 -2.505; H -1.940 4.519 -4.642; H -1.846 2.062 -4.889; H -1.081 0.596 -3.002; O 0.647 -0.059 2.163; O 0.160 -1.971 -0.160; H -0.273 4.825 0.199; H 1.430 -0.611 2.324; H 0.892 0.820 2.493; H -0.078 -2.472 0.639; H -0.322 -2.395 -0.888", "forms_compared_with_outer_waters": {"about": "Each is from its own search, and as DFT left it. Their free energies are by ωB97M-V and the learned potential's vibrations, and are unsure by about 10 kJ/mol. ", "forms": [{"form": "[Cu(C₆H₅N₃)(H₂O)₂]⁺", "spin": "singlet", "shape": "trigonal planar", "donors": {"ring N (like atom 1) of C₆H₅N₃": 1, "H₂O": 2}, "the_ligands'_movable_protons_are_on": {"ring N (like atom 1)": 1}, "free_energy_kJ_per_mol": 0}, {"form": "[Cu(C₆H₅N₃)(H₂O)₃]⁺", "spin": "singlet", "shape": "tetrahedral", "donors": {"ring N (like atom 1) of C₆H₅N₃": 1, "H₂O": 3}, "the_ligands'_movable_protons_are_on": {"ring N (like atom 1)": 1}, "free_energy_kJ_per_mol": 5}]}, "its_clusters_with_outer_waters": [{"hydrogen_bonds_given_to_the_outer_waters": 5, "hydrogen_bonds_taken_from_them": 3, "ωB97M-V_charge_on_them_e": 0.21, "B3LYP-D4_bonds_to_the_centre_Å": {"ring N (like atom 1) of C₆H₅N₃": [1.93], "H₂O": [1.978, 2.195]}, "ωB97M-V_chemical_potential_less_that_with_no_outer_waters_kJ_per_mol": 4.1}], "the_first_cluster's_B3LYP-D4_atoms_Å": "Cu 0.000 0.000 0.000; C -0.471 3.692 -1.786; C -0.577 4.492 -2.938; C -0.548 3.818 -4.148; C -0.419 2.402 -4.226; C -0.317 1.615 -3.091; C -0.345 2.289 -1.857; N -0.263 1.827 -0.565; N -0.327 2.847 0.251; N -0.452 3.962 -0.449; H -0.675 5.576 -2.876; H -0.625 4.388 -5.077; H -0.401 1.930 -5.210; H -0.217 0.530 -3.141; O 0.745 -0.154 2.059; O 0.086 -1.874 -0.628; H -0.530 4.882 0.065; H 1.729 -0.187 1.938; H 0.554 0.710 2.496; H 0.273 -2.636 -0.021; H -0.479 -2.166 -1.393; O -0.718 6.269 0.955; H -1.407 6.108 1.653; H 0.083 6.522 1.439; O 3.421 -2.809 0.353; H 2.573 -3.214 0.645; H 3.233 -2.491 -0.556; O 3.373 -0.334 1.437; H 3.466 -1.274 1.118; H 4.078 -0.195 2.087; O -1.225 -2.380 -2.892; H -1.455 -3.303 -3.081; H -0.477 -2.166 -3.505; O 0.888 -3.745 1.119; H 0.606 -4.671 1.077; H 0.583 -3.395 1.998; O 0.085 2.368 2.973; H -0.043 2.657 2.035; H 0.867 2.848 3.285; O -2.147 3.476 4.177; H -1.361 3.036 3.773; H -2.860 2.821 4.119; O 0.969 -1.612 -4.365; H 1.326 -2.269 -4.981; H 1.618 -1.573 -3.620; O 0.053 -2.457 3.335; H 0.607 -2.561 4.123; H 0.292 -1.570 2.964; O -2.652 5.796 2.807; H -3.509 5.701 2.365; H -2.509 4.937 3.282; O 3.237 0.933 -1.035; H 2.486 1.546 -1.035; H 3.303 0.606 -0.107; O 2.467 -1.539 -2.049; H 2.756 -0.629 -1.794; H 1.627 -1.663 -1.550"}], "notes_on_the_results": {"doubts": ["[Cu(C₆H₅N₃)(H₂O)₅]²⁺: It has an imaginary wavenumber of 107i cm⁻¹, which was counted as real, so it may not be a minimum."]}, "run_times": ["a search by a learned potential (OrbMol-v2, with a cheap continuum), with single points by B3LYP-D4 in C-PCM water in PySCF, 2 runs (24 to 30 atoms): 510 to 938 s each on 16 vCPUs (AMD EPYC).", "relaxation of the likeliest forms by B3LYP-D4 in C-PCM water, in PySCF, 2 runs (30 atoms): 342 to 1,586 s each on 16 vCPUs (AMD EPYC).", "a search by a learned potential (OrbMol-v2, with a cheap continuum), with single points and forces by B3LYP-D4 in C-PCM water in PySCF, 4 runs (24 to 30 atoms): 455 to 964 s each on 16 vCPUs (AMD EPYC, Intel Xeon).", "a search by a learned potential (OrbMol-v2, with a cheap continuum), with single points by B3LYP-D4 in C-PCM water in PySCF (3 atoms): 18 s on 8 vCPUs (AMD EPYC).", "relaxation of the likeliest forms by B3LYP-D4 in C-PCM water, in PySCF (3 atoms): 17 s on 4 vCPUs (AMD EPYC).", "vibrations by B3LYP-D4 in C-PCM water, in PySCF, 2 runs (2 to 3 atoms): 5 to 7 s each on 4 vCPUs (AMD EPYC).", "def2-TZVPD single points in PySCF, in four functionals in SMD water, and in ωB97M-V also in C-PCM and a vacuum, 6 runs (2 to 24 atoms): 5 to 1,371 s each on 4 vCPUs (AMD EPYC, Intel Xeon).", "def2-TZVPD single points in PySCF, in four functionals in SMD water, and in ωB97M-V also in C-PCM and a vacuum, 4 runs (27 to 30 atoms): 1,258 to 1,412 s each on 8 vCPUs (AMD EPYC).", "vibrations by B3LYP-D4 in C-PCM water, in PySCF (30 atoms): 1,000 s on 32 vCPUs (Intel Xeon).", "vibrations by B3LYP-D4 in C-PCM water, in PySCF, 4 runs (18 to 27 atoms): 319 to 1,750 s each on 16 vCPUs (AMD EPYC, Intel Xeon).", "a search of outer waters by a learned potential (OrbMol-v2, with a cheap continuum), 3 runs (57 to 66 atoms): 1,212 to 1,634 s each on 32 vCPUs (AMD EPYC).", "relaxation with outer waters by B3LYP-D4 in C-PCM water, in PySCF (66 atoms): 1,420 s on 32 vCPUs (AMD EPYC).", "vibrations with outer waters by B3LYP-D4 in C-PCM water, in PySCF, 9 runs (57 to 66 atoms): 1,963 to 3,533 s each on 32 vCPUs (AMD EPYC, Intel Xeon).", "def2-TZVPD single points in PySCF, in three functionals in SMD water, 3 runs (57 to 66 atoms): 1,325 to 1,719 s each on 32 vCPUs (AMD EPYC, Intel Xeon).", "relaxation of the likeliest forms by B3LYP-D4 in C-PCM water, in PySCF, 2 runs (24 atoms): 271 to 1,062 s each on 8 vCPUs (AMD EPYC).", "relaxation with outer waters by B3LYP-D4 in C-PCM water, in PySCF, 2 runs (57 to 60 atoms): 1,192 to 1,221 s each on 16 vCPUs (AMD EPYC, Intel Xeon).", "relaxation by B3LYP-D4 in C-PCM water, in PySCF (2 atoms): 17 s on 4 vCPUs (AMD EPYC)."]}